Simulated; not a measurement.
{"series": "Core levels after a step on bare Rh(111): ZnEt₂ loses one Et after another, the first as it arrives from the gas", "what_changes": "the number of ligands already lost", "about": "These values are gathered from the members' own records, and the series may have further members that aren't given here. A pair of members is compared in the methods that have both. The methods disagree on it if two put it in opposite orders, each by more than any stated margin, and it's otherwise too close to tell if one is within that margin. Signs are counted likewise. A percentage is null where the mean size is within the margin. Agreement between methods doesn't show that they're right.", "quantities": [{"quantity": "Zn 2p3/2 binding energy from the Fermi level, in eV", "methods_and_checks": ["Plane-wave PAW DFT in VASP 6.6.1, as the difference of total energies with and without a core hole, corrected on a surface for the hole's periodic images. Each functional takes the same structure, which r²SCAN+rVV10 in our DFT code relaxed, mostly from a learned potential's proposal. Each element's binding energies are tied to one measured line, so the functionals' agreement on their size shows little, and it's their changes between members that test them. The runs have a frozen core, and on our test molecules r²SCAN's 2p shifts of Al, Si, P and S were on average 6 to 7% larger than all-electron PySCF's, by up to 0.6 eV, and some metals' were off by as large a share or more. A small shift whose initial- and final-state parts nearly cancel can be off by a larger one. A member with unlike atoms of an element gives the sort that its note names. Unless the quantity names an element, that atom can be of another element from one member to the next, as the one that binds comes first. Outside metals each face has its own zero, its vacuum level, so a change of binding energy between faces includes that of their potentials, and spectra wouldn't show it as it stands. Members can differ in their site and coverage, and their own records have the known errors."], "members": [{"member": "0", "note": "2p3/2 of Zn in C2H5Zn, bonded to C, and to 3 Rh of the surface; its sort is unchecked against measurements", "r²SCAN": 1020.76, "RPBE": 1020.79, "PBEsol": 1020.75}, {"member": "1", "note": "2p3/2 of Zn, bonded to 3 Rh of the surface; its sort is unchecked against measurements", "r²SCAN": 1020.99, "RPBE": 1021.05, "PBEsol": 1021.05}], "agreement": {"margin": 0.1, "all methods": {"on_each_member's_sign": {"agree": 2, "disagree": 0}, "on_each_pair's_order": {"agree": 1, "disagree": 0}}, "RPBE against r²SCAN": {"on_each_member's_sign": {"agree": 2, "disagree": 0}, "on_each_pair's_order": {"agree": 1, "disagree": 0}, "mean_difference": 0.045, "mean_absolute_difference_as_percent_of_the_mean_size": 0.0, "mean_absolute_difference_in_changes_between_members_as_percent_of_their_mean_size": 13.0}, "PBEsol against r²SCAN": {"on_each_member's_sign": {"agree": 2, "disagree": 0}, "on_each_pair's_order": {"agree": 1, "disagree": 0}, "mean_difference": 0.025, "mean_absolute_difference_as_percent_of_the_mean_size": 0.0, "mean_absolute_difference_in_changes_between_members_as_percent_of_their_mean_size": 30.4}}}, {"quantity": "C 1s binding energy from the Fermi level, in eV", "methods_and_checks": ["Plane-wave PAW DFT in VASP 6.6.1, as the difference of total energies with and without a core hole, corrected on a surface for the hole's periodic images. Each functional takes the same structure, which r²SCAN+rVV10 in our DFT code relaxed, mostly from a learned potential's proposal. Each element's binding energies are tied to one measured line, so the functionals' agreement on their size shows little, and it's their changes between members that test them. The runs have a frozen core, and on our test molecules r²SCAN's 2p shifts of Al, Si, P and S were on average 6 to 7% larger than all-electron PySCF's, by up to 0.6 eV, and some metals' were off by as large a share or more. A small shift whose initial- and final-state parts nearly cancel can be off by a larger one. A member with unlike atoms of an element gives the sort that its note names. Unless the quantity names an element, that atom can be of another element from one member to the next, as the one that binds comes first. Outside metals each face has its own zero, its vacuum level, so a change of binding energy between faces includes that of their potentials, and spectra wouldn't show it as it stands. Members can differ in their site and coverage, and their own records have the known errors."], "members": [{"member": "0", "note": "1s of C in C2H5, bonded to 2 H and C, and to Rh of the surface; its sort is unchecked against measurements", "r²SCAN": 282.94, "RPBE": 283.01, "PBEsol": 283.05}, {"member": "1", "note": "1s of C in C2H5, bonded to 2 H and C, and to Rh of the surface; its sort is unchecked against measurements", "r²SCAN": 283.0, "RPBE": 283.08, "PBEsol": 283.12}], "agreement": {"margin": 0.1, "all methods": {"on_each_member's_sign": {"agree": 2, "disagree": 0}, "on_each_pair's_order": {"agree": 0, "disagree": 0, "too_close_to_tell": 1}}, "RPBE against r²SCAN": {"on_each_member's_sign": {"agree": 2, "disagree": 0}, "on_each_pair's_order": {"agree": 0, "disagree": 0, "too_close_to_tell": 1}, "mean_difference": 0.075, "mean_absolute_difference_as_percent_of_the_mean_size": 0.0, "mean_absolute_difference_in_changes_between_members_as_percent_of_their_mean_size": null}, "PBEsol against r²SCAN": {"on_each_member's_sign": {"agree": 2, "disagree": 0}, "on_each_pair's_order": {"agree": 0, "disagree": 0, "too_close_to_tell": 1}, "mean_difference": 0.115, "mean_absolute_difference_as_percent_of_the_mean_size": 0.0, "mean_absolute_difference_in_changes_between_members_as_percent_of_their_mean_size": null}}}, {"quantity": "shift from the substrate's own line, of a surface atom that the species has changed, in eV", "methods_and_checks": ["Plane-wave PAW DFT in VASP 6.6.1, as the difference of total energies with and without a core hole, corrected on a surface for the hole's periodic images. Each functional takes the same structure, which r²SCAN+rVV10 in our DFT code relaxed, mostly from a learned potential's proposal. Each element's binding energies are tied to one measured line, so the functionals' agreement on their size shows little, and it's their changes between members that test them. The runs have a frozen core, and on our test molecules r²SCAN's 2p shifts of Al, Si, P and S were on average 6 to 7% larger than all-electron PySCF's, by up to 0.6 eV, and some metals' were off by as large a share or more. A small shift whose initial- and final-state parts nearly cancel can be off by a larger one. A member with unlike atoms of an element gives the sort that its note names. Unless the quantity names an element, that atom can be of another element from one member to the next, as the one that binds comes first. Outside metals each face has its own zero, its vacuum level, so a change of binding energy between faces includes that of their potentials, and spectra wouldn't show it as it stands. Members can differ in their site and coverage, and their own records have the known errors."], "members": [{"member": "0", "note": "3d5/2 of surface Rh bonded to 9 Rh, and to C of the species; its sort is unchecked against measurements", "r²SCAN": -0.12, "RPBE": -0.15, "PBEsol": -0.17}, {"member": "1", "note": "3d5/2 of surface Rh bonded to 9 Rh, and to C of the species; its sort is unchecked against measurements", "r²SCAN": -0.12, "RPBE": -0.15, "PBEsol": -0.17}], "agreement": {"margin": 0.1, "all methods": {"on_each_member's_sign": {"agree": 2, "disagree": 0}, "on_each_pair's_order": {"agree": 0, "disagree": 0, "too_close_to_tell": 1}}, "RPBE against r²SCAN": {"on_each_member's_sign": {"agree": 2, "disagree": 0}, "on_each_pair's_order": {"agree": 0, "disagree": 0, "too_close_to_tell": 1}, "mean_difference": -0.03, "mean_absolute_difference_as_percent_of_the_mean_size": 25.0, "mean_absolute_difference_in_changes_between_members_as_percent_of_their_mean_size": null}, "PBEsol against r²SCAN": {"on_each_member's_sign": {"agree": 2, "disagree": 0}, "on_each_pair's_order": {"agree": 0, "disagree": 0, "too_close_to_tell": 1}, "mean_difference": -0.05, "mean_absolute_difference_as_percent_of_the_mean_size": 41.7, "mean_absolute_difference_in_changes_between_members_as_percent_of_their_mean_size": null}}}]}